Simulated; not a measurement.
{"formula": "La4SiSbS2", "space_group": "P2/m", "property": "Mössbauer parameters", "of": {"nucleus": "121Sb"}, "method": {"name": "r²SCAN+rVV10", "program": "dft", "known_error": "In our tests its isomer shifts missed 16 measured ones by 0.5 mm/s on average, and its quadrupole couplings missed 83 measured ones of various elements, three of them Sb's, by 10% in the median."}, "notes": ["The parameters are for atoms at rest. Velocities are for the γ ray of 37.13 keV. The coupling is eQVzz, for the ground level's tabulated quadrupole moment Q of −543 mb (Stone, IAEA, INDC(NDS)-0833, 2021).", "The isomer shift is against InSb, from the density at the nucleus by a straight line that is fitted to the measured shifts of 16 sites. In our tests that line put InSb itself at +0.47 mm/s, and not at zero. How well it ranks similar crystals hasn't been tested.", "Spin–orbit coupling is left out, which can move the gradients at and beside Sb. In our tests it moved some heavy elements' by next to nothing, and Bi's in Bi₂Se₃ by over half."], "values": {"sites": {"Sb": {"isomer_shift_mm_per_s": 1.08, "quadrupole_coupling_mm_per_s": -0.96, "Vzz_1e21_V_per_m2": 2.19, "asymmetry": 0.77, "Vzz_axis": "at 52° to its shortest bond (to La)"}}}, "structure": {"cell": {"a": 7.594, "b": 4.361, "c": 7.453, "beta": 109.69}, "sites": [["La", "2m", 0.2362, 0, 0.7403], ["La", "2n", 0.2426, 0.5, 0.2541], ["Si", "1a", 0, 0, 0], ["Sb", "1e", 0.5, 0.5, 0], ["S", "1f", 0, 0.5, 0.5], ["S", "1g", 0.5, 0, 0.5]], "relaxed_in": "r²SCAN+rVV10", "starting_structure": "a guess, made by putting other elements into a known structure and scaling its cell"}, "ground_state": {"method": "r²SCAN+rVV10", "program": "dft", "energy_above_hull_meV_per_atom": 59, "magnetic_order": "none"}, "notes_on_the_results": {"notes": ["By Löwdin's projections, Sb's valence shell holds 1.49 s and 3.84 p electrons, of which the p orbital along the axis of Vzz holds 1.29 electrons, and the two across it 1.27 each on average. These counts move charge from anions to cations, so they compare only between sites with like neighbours, and to about 0.03 electron. In our tests an imbalance of under 0.2 electron followed the gradient poorly. In a few test crystals an s electron was worth about −19 mm/s of shift, and a p electron +1."]}, "run_times": {"this_property": ["r²SCAN+rVV10 single point with electric field gradients, 2 runs (8 atoms): 19 s (864 k-points) and 36 s (1,760 k-points) on 16 vCPUs (AMD EPYC).", "r²SCAN+rVV10 single point (8 atoms, 384 k-points): 10 s on 16 vCPUs (AMD EPYC).", "Together these used 17 vCPU-minutes."]}}